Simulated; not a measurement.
{"formula": "C6H6CeNO8S", "space_group": "P-1", "property": "band gap and magnetic moments under pressure", "method": {"name": "r²SCAN+rVV10, from cells of slightly less and more volume with the shape and atoms relaxed, at 0 K", "program": "dft", "known_error": "In our tests of r²SCAN on nine mostly stiff crystals without moments, the gap's dE/d ln V was on average 1.0 eV from the measured one and its dE/dP 7 meV per GPa, though a soft crystal's error per GPa can be many times that, and those tests say nothing of a magnet's slopes."}, "notes": ["The remaining notes are on the crystal's structure and ground state.", "r²SCAN leaves the 4f electron of trivalent Ce at the Fermi level, which can make an insulator a metal. A partly filled 4f shell has several states in r²SCAN, and a calculation can end in one that is up to 0.1 eV per atom above the lowest.", "Beside the open 4f shell of trivalent Ce, Eu or Yb, the gap in r²SCAN+rVV10 usually opens at the 4f levels, and was 4 to 8 times too narrow in our tests on five oxides.", "r²SCAN+rVV10 can choose the wrong magnetic order, or give one to a crystal that really has none."], "caution": "Some of these results are doubtful; see the notes after them.", "values": {"gap_slope_with_pressure_meV_per_GPa": -76.0, "gap_slope_with_log_volume_eV": 2.86, "least_direct_gap_slope_with_log_volume_eV": null, "log_moment_slope_with_log_volume": null, "hydrostatic_bulk_modulus_GPa": 37.7}, "structure": {"cell": {"a": 6.576, "b": 7.275, "c": 10.302, "alpha": 77.25, "beta": 86.26, "gamma": 92.04}, "sites": [["N", "2i", 0.1999, 0.1264, 0.3545], ["H", "2i", 0.1451, 0.4618, 0.777], ["H", "2i", 0.1842, 0.8448, 0.3499], ["H", "2i", 0.2233, 0.4057, 0.3633], ["H", "2i", 0.2943, 0.3252, 0.6092], ["H", "2i", 0.2693, 0.742, 0.5898], ["H", "2i", 0.3115, 0.6109, 0.8023], ["Ce", "2i", 0.3289, 0.2337, 0.0146], ["C", "2i", 0.2142, 0.9421, 0.4131], ["C", "2i", 0.2356, 0.2637, 0.4216], ["C", "2i", 0.2729, 0.2159, 0.5542], ["C", "2i", 0.2587, 0.8904, 0.5448], ["C", "2i", 0.2837, 0.0269, 0.6188], ["C", "2i", 0.3236, 0.9806, 0.7635], ["O", "2i", 0.039, 0.7367, 0.0066], ["O", "2i", 0.1049, 0.635, 0.2394], ["O", "2i", 0.1428, 0.1729, 0.233], ["O", "2i", 0.2869, 0.4792, 0.7974], ["O", "2i", 0.2639, 0.0956, 0.8294], ["O", "2i", 0.3316, 0.8743, 0.0921], ["O", "2i", 0.3371, 0.5596, 0.0664], ["O", "2i", 0.4195, 0.8342, 0.8071], ["S", "2i", 0.1958, 0.701, 0.1031]], "relaxed_in": "r²SCAN+rVV10", "starting_structure": "a measured one from the Crystallography Open Database"}, "ground_state": {"method": "r²SCAN+rVV10", "program": "dft", "energy_above_hull_meV_per_atom": 206, "band_gap_eV": 0.6, "magnetic_order": "ferromagnetic", "kind_of_order_is_decided_in_this_method": false}, "notes_on_the_results": {"notes": ["With 2% less and more volume (steps of 0.02 in ln V), and the shape and atoms relaxed, in the same magnetic order, the pressure changes by +0.78 and −0.72 GPa, which is a bulk modulus of 37.7 GPa. Each 1% of volume changes a by 0.31%, b by 0.31% and c by 0.30%, and the angles too.", "The r²SCAN+rVV10 gap changes by −60 meV when squeezed and by +55 meV when stretched, so dE/d ln V is 2.86 eV and dE/dP is −76.0 meV per GPa.", "The least direct gap changes by −46 meV when squeezed and by +55 meV when stretched. Those make no single slope. The squeezed side alone gives a dE/d ln V of 2.32 eV and the stretched side 2.75, and neither counts as a result.", "The moments are too weak for a slope, at 0.047 μB per atom. From the squeezed cell to the stretched one, the integral of the spin density's size is 0.047, 0.047 and 0.047 μB per atom.", "The remaining notes are on the crystal's structure and ground state.", "The magnetic order is undecided, since the lowest states are too close to rank with confidence."]}, "run_times": {"this_property": ["r²SCAN+rVV10 relaxation in a fixed cell, 5 runs (46 atoms, 90 k-points, spin-polarised): from 8.4 min (5 steps) to 21 min (10 steps) on 16 vCPUs, summing to 68 min.", "r²SCAN+rVV10 relaxation in a fixed cell, 6 runs (46 atoms, 90 k-points, spin-polarised): from 11 min (5 steps) to 28 min (10 steps) on 32 vCPUs (AMD EPYC), summing to 2.1 h.", "r²SCAN+rVV10 relaxation in a fixed cell, with its SCF unconverged, 6 runs (46 atoms, 90 k-points, spin-polarised): 5.8 to 8.4 min each on 16 vCPUs (AMD EPYC), summing to 42 min.", "r²SCAN+rVV10 single point with band energies, 3 runs (46 atoms, 90 k-points, spin-polarised): from 64 s (bands at 55 k-points) to 1.8 min (bands at 53 k-points) on 16 vCPUs (AMD EPYC), summing to 4.0 min.", "Together these used 97 vCPU-hours."]}}